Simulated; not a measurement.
{"formula": "Ba2BiV3O11", "space_group": "P2_1/c", "property": "effective masses", "method": {"name": "r²SCAN without spin–orbit coupling or phonons, as the bare bands' conductivity masses, averaged over each edge's carriers at 300 K", "program": "The DFT code and BoltzTraP2 26.3.1"}, "notes": ["A carrier's mass is the harmonic mean over directions.", "The distance to the next band is the least at one k-point, among the states within 0.1 eV of the edge.", "Spin–orbit coupling on its heavy atoms can change the masses markedly.", "Values are capped at 50 mₑ. A heavier mass is only rough, and the interpolation's noise can make it far too light.", "Coordinates of k are in the reciprocal axes of the conventional cell.", "The remaining notes are on the crystal's structure and ground state.", "With spin–orbit coupling a gap in r²SCAN is usually too narrow, so it needn't be nearer the real one than the gap without."], "caution": "Some of these results are doubtful; see the notes after them.", "structure": {"cell": {"a": 12.347, "b": 7.745, "c": 11.315, "beta": 103.21}, "sites": [["Ba", "4e", 0.0544, 0.2491, 0.39], ["Ba", "4e", 0.2692, 0.729, 0.9432], ["Bi", "4e", 0.4975, 0.5014, 0.7311], ["V", "4e", 0.1818, 0.0197, 0.1749], ["V", "4e", 0.1863, 0.0195, 0.6699], ["V", "4e", 0.4018, 0.2454, 0.4759], ["O", "4e", 0.1058, 0.556, 0.7683], ["O", "4e", 0.1117, 0.5607, 0.0396], ["O", "4e", 0.1242, 0.555, 0.5366], ["O", "4e", 0.1312, 0.5577, 0.2802], ["O", "4e", 0.1671, 0.2498, 0.6679], ["O", "4e", 0.2824, 0.1375, 0.4465], ["O", "4e", 0.3134, 0.5596, 0.723], ["O", "4e", 0.3193, 0.5535, 0.187], ["O", "4e", 0.378, 0.0422, 0.9743], ["O", "4e", 0.481, 0.2037, 0.3667], ["O", "4e", 0.4861, 0.1957, 0.6205]], "relaxed_in": "r²SCAN", "starting_structure": "a calculated one from the Materials Project"}, "values": {"electron_mass_mₑ": 5.5, "electron_masses_by_direction_mₑ": {"along b": 3.3, "along c": 4.7, "normal to the bc plane": 34}, "electron_density_of_states_mass_mₑ": 7.7, "effective_density_of_conduction_states_at_300_K_per_cm3": 5.3e+20, "conduction_bottom_at": "zone-boundary point k = (0, 0.5, 0)", "distance_to_the_next_conduction_band_eV": 0.0, "hole_mass_mₑ": 13, "hole_masses_by_direction_mₑ": {"along b": 6.5, "at 2° from a": 14, "at 2° from the normal to the ab plane": "over 50"}, "hole_density_of_states_mass_mₑ": 12, "effective_density_of_valence_states_at_300_K_per_cm3": 9.8e+20, "valence_top_at": "near k = (0, 0.28, 0)", "distance_to_the_next_valence_band_eV": 0.0}, "ground_state": {"method": "r²SCAN", "program": "dft", "energy_above_hull_meV_per_atom": 0, "magnetic_order": "none"}, "notes_on_the_results": {"notes": ["Two bands meet at the conduction bottom, to within 5 meV.", "Holes, whose edge lies at a point near k = (0, 0.28, 0): 6.47 mₑ along b, 14.3 at 2° from a and 72 at 2° from the normal to the ab plane, with a harmonic mean of 12.6. Their density-of-states mass, with all bands and valleys, is 11.5 mₑ. At the edge's own wavevector, the next band lies 0.03 eV lower. Among the states within 0.1 eV of the edge, that vertical distance falls to zero.", "HSE06 puts the valence top at Γ, so the holes' masses may differ from these.", "The remaining notes are on the crystal's structure and ground state.", "Another structure of this formula, a measured one (COD 2002620) in space group P2_1/c too but with its atoms arranged differently, lies 14 meV per atom above the crystal.", "The ground state's band edges weren't searched for again with spin–orbit coupling, so its gap with that may be too wide.", "Without spin–orbit coupling, a wide gap in r²SCAN of an oxide of Bi is typically within about 10% of the measured edge of absorption."], "on_the_method": {"known_error": "We have no test on bands as narrow as its electrons' and holes', whose masses depend strongly on the functional, and whose real carriers often hop as small polarons."}}, "run_times": {"this_property": ["r²SCAN single point with band energies, 9 runs (68 atoms, 12 k-points): from 16 s (bands at 2 k-points) to 3.3 min (bands at 160 k-points) on 16 vCPUs (AMD EPYC), summing to 17 min.", "BoltzTraP2, band interpolation and Boltzmann transport (68 atoms, 26 bands, 321 irreducible k-points): 12 s on 4 vCPUs (AMD EPYC).", "Together these used 4.7 vCPU-hours."]}}